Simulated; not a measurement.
{"formula": "MgMnSi2O6", "space_group": "C2/c", "property": "surface energy and band edges", "of": {"face": "(0 1 0)", "termination": "MgO2, with MnO2 at 1.26 Å beneath it as cut"}, "method": {"name": "r²SCAN+U (U = 1.7 eV on Mn) on a slab, with HSE06 for the band edges that are marked so", "program": "dft", "known_error": "Magnets with a gap are untested, and on ten faces of other crystals ionisation energies were on average 0.8 eV too low in r²SCAN and 0.4 eV off in HSE06, and up to 1.7 and 1.1 too low. No slab in those tests had a U."}, "notes": ["The slab was started in the crystal's magnetic order, and no other was tried at the face.", "The band edges are the crystal's own, and leave out the face's states in the gap.", "The moments are sizes, for each element's outermost atoms, however deep those lie. Each is within a sphere whose radius is about 0.4 of its atom's shortest bond, so a change in that bond at the face changes the value by that alone.", "The cut parts a slightly buckled plane of atoms, and a face that ends in the whole plane can have very different values.", "The cut breaks 7.9 Mg–O (2.05 Å) and 7.9 Mn–O (2.10 Å) bonds per nm², for the two new faces together.", "With a U, the d or f electrons at a face may have several states, and no other was sought.", "The slab is bare and stoichiometric. A learned potential (PET-OMat) chose its cut and starting positions, from which r²SCAN+U relaxed it, with its middle held. A reconstruction may have been missed.", "The remaining notes are on the crystal's structure and ground state.", "In our tests on oxides of divalent Mn or Ni, the gap in r²SCAN with a U was mostly too narrow, by up to 1.8 eV.", "r²SCAN+U can choose the wrong magnetic order, or give one to a crystal that really has none."], "values": {"surface_energy_J_per_m2": 1.08, "ionisation_energy_eV": 6.37, "electron_affinity_eV": 2.84, "ionisation_energy_hse06_eV": 7.05, "electron_affinity_hse06_eV": 2.52, "gap_at_face_eV": 3.31, "empty_surface_states_below_conduction_bottom_eV": 0.22, "tensile_surface_stress_averaged_over_directions_N_per_m": 1.0, "outer_atoms_move_out_from_slab_middle_A": {"O": 0.0, "Mg": -0.38}, "moment_within_spheres_of_topmost_atoms_μB": {"Mn": 4.02}, "their_moment_within_spheres_in_the_crystal_μB": {"Mn": 4.2}}, "structure": {"cell": {"a": 10.208, "b": 8.99, "c": 5.394, "beta": 112.45}, "sites": [["Mg", "4e", 0, 0.2588, 0.25], ["Mn", "4e", 0, 0.8977, 0.25], ["Si", "8f", 0.2065, 0.4125, 0.6916], ["O", "8f", 0.1193, 0.2608, 0.6426], ["O", "8f", 0.1225, 0.0979, 0.1764], ["O", "8f", 0.1542, 0.5261, 0.8768]], "relaxed_in": "r²SCAN+U (U = 1.7 eV on Mn)", "starting_structure": "a calculated one from the Materials Project", "slab": {"atoms": 100, "thickness_A": 22.5, "surface_cell": {"a": 5.39, "b": 9.55, "gamma": 99.0}}}, "ground_state": {"method": "r²SCAN+U", "program": "dft", "energy_above_hull_meV_per_atom": 33, "magnetic_order": "antiferromagnetic"}, "notes_on_the_results": {"notes": ["The remaining notes are on the crystal's structure and ground state.", "The crystal lies 33 meV per atom above another structure of this formula, one from the Materials Project in space group Pbca."]}, "run_times": {"this_property": ["The learned potential PET-OMat, first guess at the structure, which DFT may not use (20 atoms): 13 s on 4 vCPUs (AMD EPYC).", "The learned potential PET-OMat, screening and relaxations of candidate slabs, 3 runs (at most 96 atoms): from 1.9 min (1 face) to 13 min (13 faces) on 16 vCPUs (AMD EPYC), summing to 17 min.", "r²SCAN+U relaxation in a fixed cell, 2 runs (spin-polarised, cell with vacuum, 6 steps): 82 s (60 atoms, 6 k-points) and 2.4 min (40 atoms, 9 k-points) on 4 vCPUs.", "r²SCAN+U single point, 3 runs (spin-polarised): from 24 s (20 atoms, 48 k-points) to 2.5 min (40 atoms, 12 k-points, cell with vacuum) on 4 vCPUs, summing to 3.3 min.", "r²SCAN+U single point (60 atoms, 12 k-points, spin-polarised, cell with vacuum): 4 s on one H100 GPU.", "r²SCAN+U relaxation in a fixed cell, 4 runs (spin-polarised, cell with vacuum): from 59 s (60 atoms, 9 k-points, 5 steps) to 2.3 min (100 atoms, 9 k-points, 5 steps) on 16 vCPUs, summing to 5.4 min.", "r²SCAN+U single point, 7 runs (spin-polarised, cell with vacuum): from 15 s (40 atoms, 6 k-points) to 71 s (100 atoms, 12 k-points) on 16 vCPUs (AMD EPYC), summing to 4.3 min.", "r²SCAN+U single point (20 atoms, 45 k-points, spin-polarised): 18 s on 4 vCPUs (AMD EPYC).", "r²SCAN+U single point with band energies, 3 runs (spin-polarised, cell with vacuum): from 93 s (60 atoms, 12 k-points, bands at 29 k-points) to 3.2 min (100 atoms, 9 k-points, bands at 20 k-points) on 16 vCPUs (AMD EPYC), summing to 7.4 min.", "r²SCAN+U single point with band energies, 2 runs (20 atoms, bands at 1 k-point, spin-polarised): 12 s (30 k-points) and 17 s (36 k-points) on 4 vCPUs (AMD EPYC).", "HSE06 single point with band energies (20 atoms, 30 k-points, bands at 2 k-points, spin-polarised): 49 s on 16 vCPUs (AMD EPYC).", "HSE06 single point, 3 runs (spin-polarised, cell with vacuum): from 58 s (40 atoms, 6 k-points) to 4.1 min (60 atoms, 6 k-points) on 16 vCPUs (AMD EPYC), summing to 6.4 min.", "Together these used 12 vCPU-hours and 4 s of an H100.", "These runs were for 3 cuts of its faces together."]}}